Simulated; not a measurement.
{"material": "amorphous Si₅₅C₄₅ at 2.680 g/cm³", "nominal_atomic_percent": {"C": 45.0, "Si": 55.0}, "how_its_cells_were_made": "Learned potentials (NEPs) cooled 6 melts of about 100 atoms (starting temperature 3400 to 3800 K) at 8.2 to 520 K/ps, at the stated density. Of several coolings of each, the amorphous one of lowest energy was annealed by the learned potential PET-MAD. The amorphous ones were 1 from NEP89 and 5 from the NEP fitted to PBEsol. VASP, in r²SCAN+rVV10 without spin, then relaxed each glass's atoms at 0 K. Springs hindered gas molecules from forming while it was hot. The density is an input. So fast a quench leaves far more dangling bonds than a real film has, and the composition may really crystallise or unmix.", "cell": "Number 4 of 6. One cell's values scatter about the glass's.", "atoms_in_the_cell": {"C": 45, "Si": 55}, "structure": {"method": "A learned potential's quench, last relaxed in r²SCAN+rVV10 by our DFT code.", "cubic_cell_side_angstrom": 10.891, "positions_angstrom": {"C": [[0.97, 8.7, 3.45], [10.37, 9.93, 5.8], [1.64, 10.72, 1.02], [9.97, 0.5, 3.41], [7.35, 10.29, 2.17], [3.64, 7.68, 4.22], [8.99, 0.91, 0.03], [4.41, 3.93, 7.96], [0.05, 2.88, 1.47], [10.21, 5.96, 2.39], [6.07, 10.87, 10.06], [3.18, 6.12, 9.45], [0.24, 6.75, 5.75], [10.45, 2.9, 9.13], [7.3, 10.46, 5.2], [7.21, 2.7, 8.91], [0.72, 5.49, 10.78], [8.35, 7.91, 6.87], [0.19, 3.47, 4.38], [2.8, 7.72, 1.2], [2.58, 2.1, 2.99], [2.41, 4.86, 2.52], [0.42, 0.01, 8.92], [4.07, 10.07, 8.23], [8.85, 7.95, 3.8], [1.33, 8.35, 9.52], [2.16, 9.06, 6.55], [5.76, 5.91, 5.85], [5.48, 4.56, 10.83], [6.67, 5.91, 8.53], [8.15, 2.6, 3.42], [7.09, 8.13, 0.17], [10.07, 9.06, 0.94], [4.19, 0.06, 4.96], [9.22, 2.04, 6.25], [0.2, 8.16, 8.4], [7.47, 5.49, 2.11], [3.63, 6.78, 8.32], [6.53, 2.19, 1.19], [6.15, 2.68, 5.78], [3.28, 4.04, 5.26], [1.58, 2.3, 7.09], [5.33, 4.18, 3.1], [8.51, 5.06, 5.33], [8.83, 4.47, 10.55]], "Si": [[7.26, 9.11, 3.73], [8.92, 5.81, 0.94], [9.66, 8.15, 5.51], [1.88, 6.88, 10.57], [0.53, 9.72, 7.36], [9.08, 0.32, 5.25], [7.11, 4.46, 9.71], [9.42, 0.09, 9.17], [8.6, 6.04, 3.56], [1.02, 1.8, 8.74], [4.96, 2.91, 0.62], [6.86, 9.16, 6.51], [5.91, 0.94, 4.85], [2.88, 8.54, 8.29], [8.9, 2.11, 8.14], [4.65, 7.93, 0.63], [5.1, 4.26, 4.96], [2.88, 2.28, 10.3], [4.21, 9.49, 3.52], [1.63, 1.65, 1.37], [4.56, 0.77, 9.15], [5.9, 9.58, 8.6], [7.03, 3.67, 2.41], [0.06, 2.89, 6.18], [2.63, 0.6, 4.03], [0.17, 6.49, 7.63], [5.0, 5.69, 7.54], [6.25, 9.64, 0.71], [0.66, 4.8, 1.59], [2.2, 9.36, 2.11], [9.17, 10.62, 1.62], [0.74, 9.84, 10.57], [0.46, 10.37, 4.18], [1.99, 3.69, 4.0], [5.63, 5.64, 1.67], [10.07, 2.4, 3.12], [10.41, 4.97, 5.44], [9.76, 2.7, 10.89], [7.98, 3.15, 5.26], [7.22, 1.42, 10.48], [1.83, 7.91, 5.01], [10.49, 4.8, 9.51], [6.88, 1.15, 2.74], [6.14, 7.45, 9.66], [3.31, 6.56, 2.59], [7.49, 6.15, 6.68], [5.43, 7.59, 5.05], [2.97, 3.4, 6.84], [3.49, 10.29, 6.5], [3.75, 3.46, 2.4], [10.37, 7.92, 2.55], [3.91, 4.4, 9.71], [8.86, 7.93, 10.88], [9.18, 8.48, 8.62], [5.7, 2.54, 7.72]]}}, "density": {"method": "It's an input.", "g_per_cm3": 2.68}, "pressure": {"method": "The static pressure at that density, in r²SCAN+rVV10 by our DFT code.", "known_error": "It was within 1.5 GPa of VASP's in 19 films. It depends on the quench, and isn't a prediction of a deposited film's stress.", "gpa": -9.5}, "thermal_conductivity": {"method": "Calculated by the harmonic theory of Allen and Feldman, in r²SCAN+rVV10 without spin, by our plane-wave PAW DFT code. That relaxed the cell's atoms again at its volume, to 0.003 eV/Å, and found its force constants by perturbation theory, at 500 eV and the k-point (¼, ¼, ¼). They were interpolated to 4×4×4 wavevectors. The long-ranged forces of the Born charges are left out in this cell, where the filled and empty levels at that k-point, which may be a defect's, lie within 0.5 eV, and the levels there are smeared by 0.05 eV. A mode's diffusivity sums its couplings to the others by the heat flux, and we gave that sum's delta function a Gaussian's standard deviation of 1.6 meV, which is four spacings of the lower half of the modes. The modes have Bose–Einstein statistics, and the structure is frozen at every temperature. Anharmonicity, the long free paths of sound waves, any electrons' heat and a film's interfaces are left out.", "known_error": "It failed its check, and can read far too low. For 17 films of silicon nitride, silicon and carbon at room temperature, it gave a median 0.7 of the measured value, and 0.4 to 1.0 for eight in ten. It told them apart no better than one constant does. Hydrogenated silicon came out at a third of the measured value, and a bulk diamond-like carbon at under a tenth. Three carbon films read 0.8 to 1.5 at room temperature, and 0.4 to 0.9 at 100 K.", "cautions": ["Some of these results are doubtful; see the notes after them."], "at_300_k_w_per_m_k": 1.22, "along_x_y_and_z_at_300_k_w_per_m_k": [1.15, 1.21, 1.3], "by_temperature_w_per_m_k": {"100 K": 0.535, "150 K": 0.82, "200 K": 1.01, "250 K": 1.14, "300 K": 1.22, "400 K": 1.32, "500 K": 1.37, "600 K": 1.41}, "notes_on_the_results": {"cautions": ["In this cell, halving or doubling the Gaussian changes the value at 300 K by 12%.", "In this cell, halving or doubling the Gaussian changes the value at 100 K by 23%."]}}, "run_times": ["r²SCAN+rVV10 relaxation, perturbation theory and Allen–Feldman sums in our DFT code (100 atoms): 480 s on 16 vCPUs (AMD EPYC)."]}